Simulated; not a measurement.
{"formula": "Ni3Ge", "space_group": "Pm-3m", "property": "lattice thermal conductivity", "of": {"temperature_K": 300}, "method": {"name": "the phonons' Boltzmann equation with three-phonon, four-phonon and isotope scattering but none by electrons, and wave-like tunnelling between branches, on forces from r²SCAN", "program": "The DFT code, phono3py 4.13 and FourPhonon 1.3, with our own scripts for the force constants", "known_error": "In our test on six metals, against the lattice's part in published calculations that have the electrons' scattering, three came within 15% and three were about 2 to 4 times too high, and four carbides and nitrides that we checked for their high values were 4 to 9 times too high."}, "notes": ["The conductivity is a mean over directions, for the perfect lattice as it is at 0 K, whether or not that survives to this temperature.", "The force constants were fitted to the forces in 72 randomly displaced supercells, without the long-range forces of Born charges, which need a gap.", "In r²SCAN the crystal has no gap, or one of under 0.1 eV. Heat that electrons carry, which is most of a good metal's, is left out, and so is their scattering of phonons. In our test, InAs, InSb and black phosphorus, whose calculated gaps are under 0.1 eV, came within 13% of their measured conductivities. Cu, TiC and θ-TaN came within 15% of the lattice's part in published calculations that have that scattering, but W was 4 times as high. Al was about 2 to 3.5 times as high as published even without it.", "The strongest bonds set the cubic forces' share, which says little of a loosely held atom.", "The carriers' medians are weighted by the heat that each mode carries, and that of the free path needn't be the product of the other two. These medians follow whichever modes still carry the heat, so more scattering can raise them.", "Branches are counted from the lowest at each wavevector.", "The phonons' mesh has 3,375 wavevectors, and a listed mode's share of the heat is that of all its equivalent wavevectors together. The modes nearest Γ also stand for the longer waves that the mesh misses, so their shares, and those of the lowest frequencies, depend on the mesh.", "Tunnelling between branches is in the conductivity, and is left out of the shares of the heat and of the medians. Tunnelling isn't calculated again for any figure in grains, with one isotope or without four-phonon scattering.", "The grains' walls are taken to scatter every phonon.", "The heat capacity and the diffusivity too are the vibrations' alone.", "The supercells' electrons are smeared by 0.2 eV, which weakens any anomaly that comes from the Fermi surface.", "Wavevectors q are in the reciprocal axes of the conventional cell."], "caution": "The crystal's structure or ground state is in some doubt; see the notes after the results.", "structure": {"cell": {"a": 3.533}, "sites": [["Ni", "3c", 0, 0.5, 0.5], ["Ge", "1a", 0, 0, 0]], "relaxed_in": "r²SCAN", "starting_structure": "a calculated one from the Materials Project"}, "values": {"conductivity_W_per_m_K": 12, "isotopically_pure_conductivity_W_per_m_K": 13, "conductivity_in_100_nm_grains_W_per_m_K": 9.7, "lattice_thermal_diffusivity_mm2_per_s": 3.5, "isochoric_heat_capacity_MJ_per_m3_K": 3.48, "heat_carriers": {"median_free_path_nm": 10, "median_speed_km_per_s": 2.5, "median_lifetime_ps": 3.7, "percent_of_heat_capacity_that_carries_half_the_heat": 5.8}, "frequency_below_which_heat_is_carried_cm-1": {"50%": 134, "90%": 215}, "percent_of_heat_by_frequency_cm-1": {"0 to 50": 14, "50 to 75": 12, "75 to 100": 11, "100 to 125": 11, "125 to 150": 11, "150 to 175": 13, "175 to 200": 14, "200 to 225": 8, "225 to 250": 5, "over 250": 3}, "percent_of_heat_by_branch": {"1": 17, "2": 15, "3": 28, "4": 4, "5": 6, "6": 8, "7 to 12": 22}, "modes_that_carry_the_most_heat": [{"branch": 3, "at": "q = (1/15, 0, 0)", "equivalent_wavevectors": 6, "frequency_cm-1": 37, "speed_km_per_s": 5.8, "lifetime_ps": 51, "percent_of_heat": 4.5}, {"branch": 3, "at": "q = (1/15, 1/15, 0)", "equivalent_wavevectors": 12, "frequency_cm-1": 55, "speed_km_per_s": 6.0, "lifetime_ps": 27, "percent_of_heat": 4.3}, {"branch": 3, "at": "q = (2/15, 1/15, 0)", "equivalent_wavevectors": 24, "frequency_cm-1": 83, "speed_km_per_s": 5.6, "lifetime_ps": 9.7, "percent_of_heat": 2.2}, {"branch": 3, "at": "q = (1/15, 1/15, 1/15)", "equivalent_wavevectors": 8, "frequency_cm-1": 68, "speed_km_per_s": 6.0, "lifetime_ps": 14, "percent_of_heat": 1.4}, {"branch": 3, "at": "q = (2/15, 0, 0)", "equivalent_wavevectors": 6, "frequency_cm-1": 72, "speed_km_per_s": 5.5, "lifetime_ps": 22, "percent_of_heat": 1.3}, {"branch": 1, "at": "q = (1/15, 1/15, 0)", "equivalent_wavevectors": 12, "frequency_cm-1": 25, "speed_km_per_s": 2.8, "lifetime_ps": 35, "percent_of_heat": 1.2}, {"branch": 3, "at": "q = (2/15, 1/15, 1/15)", "equivalent_wavevectors": 24, "frequency_cm-1": 93, "speed_km_per_s": 5.6, "lifetime_ps": 5.3, "percent_of_heat": 1.2}, {"branch": 1, "at": "q = (2/15, 1/15, 0)", "equivalent_wavevectors": 24, "frequency_cm-1": 43, "speed_km_per_s": 3.2, "lifetime_ps": 16, "percent_of_heat": 1.2}], "heat_capacity_weighted_anharmonic_linewidth_percent_of_frequency": 1.5, "cubic_forces_at_classical_thermal_displacements_percent_of_harmonic": 17, "four_phonon_percent_of_heat_carrying_phonons_scattering": 12, "tunnelling_percent_of_conductivity": 3}, "ground_state": {"method": "r²SCAN", "program": "dft", "energy_above_hull_meV_per_atom": 0, "magnetic_order": "none"}, "notes_on_the_results": {"notes": ["The conductivity would be 16% higher without four-phonon scattering, and 4% lower in the relaxation-time approximation.", "Our own correction for the longest sound waves, which phono3py's mesh samples poorly, gives 6% of the conductivity.", "A separate calculation of its harmonic spectrum, by frozen waves, found no imaginary mode at its own wavevectors.", "The remaining notes are on the crystal's structure and ground state.", "Learned potentials relaxed some other structures of this formula and put them higher, and DFT didn't calculate them, so one may still be lower."]}, "run_times": {"this_property": ["Drawing of randomly displaced supercells: 1 s on 4 vCPUs (Intel Xeon).", "r²SCAN single point, 70 runs: from 17 s (20 atoms, 75 k-points) to 3.8 min (32 atoms, 144 k-points) on 16 vCPUs (AMD EPYC), summing to 76 min.", "r²SCAN single point, 6 runs (16 atoms): from 40 s (4×4×4 k-mesh) to 1.7 min (105 k-points) on 4 vCPUs, summing to 6.3 min.", "phono3py and FourPhonon, phonon Boltzmann transport with three-phonon scattering and randomly sampled four-phonon processes, after a fit of force constants to given forces (4 atoms, 3,375 three-phonon q-points): 84 s on 16 vCPUs (Intel Xeon).", "Together these used 21 vCPU-hours."]}}